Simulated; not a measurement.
{"formula": "BiCuPtS3", "space_group": "P2_12_12_1", "property": "Raman spectrum", "method": {"name": "harmonic modes at Γ, from force constants, Born charges and Raman tensors by perturbation theory in r²SCAN, with Placzek's formula for a powder's areas at 532 nm and 300 K, off resonance", "program": "The DFT code, with our own scripts for the modes, their symmetries and their areas", "known_error": "In our tests on 40 insulators, half of 110 measured Raman lines were met within 1.4%, and nine in ten within 7%; the line of largest area was the one that is measured strongest in 8 of 10 crystals (whose spectra we took from memory), and no efficiency was set against a measured one."}, "notes": ["Strongest means of largest area. Widths aren't calculated, and a narrow line may stand taller.", "Only a few kinds of bond are examined in naming a mode's motion, so it may also stretch others.", "Polar modes are given at their transverse frequencies, with only the Raman area that is scattered within about 15 cm⁻¹ of those. Their longitudinal and oblique waves scatter at other frequencies, and are left out of the lines, the total and the shares.", "Copper's filled 3d levels lie too high in r²SCAN, which often makes the gap far too narrow, so the electrons' response may be several times too large.", "The vibrations are calculated without spin–orbit coupling, which can shift them with such heavy atoms.", "Stability away from Γ wasn't calculated.", "The remaining notes are on the crystal's structure and ground state.", "The ground state's band edges weren't searched for again with spin–orbit coupling, so its gap with that may be too wide. The ground state's two gaps alone don't show whether spin–orbit coupling has inverted the bands.", "r²SCAN puts Cu's and Ag's filled d levels too high, so such a compound's gap is typically 0.6 to 1.1 eV too narrow, and can close.", "With spin–orbit coupling a gap in r²SCAN is usually too narrow, unless the bands are inverted, so it needn't be nearer the real one than the gap without."], "caution": "Some of these results are doubtful; see the notes after them.", "structure": {"cell": {"a": 4.951, "b": 7.755, "c": 12.642}, "sites": [["Bi", "4a", 0.0901, 0.1191, 0.1307], ["Cu", "4a", 0.0226, 0.119, 0.4389], ["Pt", "4a", 0.0049, 0.6324, 0.7496], ["S", "4a", 0.2342, 0.6357, 0.9127], ["S", "4a", 0.2392, 0.1266, 0.9109], ["S", "4a", 0.2379, 0.3809, 0.704]], "relaxed_in": "r²SCAN", "starting_structure": "a calculated one from the Materials Project"}, "values": {"lines_allowed_by_symmetry": 69, "strongest_line_cm-1": 58, "strongest_line_percent_of_area": 18, "strongest_line_efficiency_1e-9_per_cm_per_sr": 73000, "total_efficiency_1e-9_per_cm_per_sr": 410000, "lines": [{"frequency_cm-1": 31, "symmetry": "A", "area_percent_of_strongest": null, "kinetic_energy_and_motion": "Bi 47%, Pt 29%"}, {"frequency_cm-1": 46, "symmetry": "B1", "area_percent_of_strongest": null, "kinetic_energy_and_motion": "Bi 50%, Pt 36%"}, {"frequency_cm-1": 52, "symmetry": "B2", "area_percent_of_strongest": 32, "kinetic_energy_and_motion": "Bi 78%"}, {"frequency_cm-1": 55, "symmetry": "B1", "area_percent_of_strongest": 39, "kinetic_energy_and_motion": "Bi 76%"}, {"frequency_cm-1": 58, "symmetry": "A", "area_percent_of_strongest": 100, "kinetic_energy_and_motion": "Bi 66%, Pt 22%"}, {"frequency_cm-1": 58, "symmetry": "B3", "area_percent_of_strongest": 10, "kinetic_energy_and_motion": "Bi 78%"}, {"frequency_cm-1": 65, "symmetry": "B1", "area_percent_of_strongest": 1, "kinetic_energy_and_motion": "Bi 55%, Pt 28%"}, {"frequency_cm-1": 66, "symmetry": "A", "area_percent_of_strongest": 86, "kinetic_energy_and_motion": "Bi 52%, Pt 39%"}, {"frequency_cm-1": 67, "symmetry": "B2", "area_percent_of_strongest": 2, "kinetic_energy_and_motion": "Bi 50%, Pt 41%"}, {"frequency_cm-1": 69, "symmetry": "B3", "area_percent_of_strongest": 1, "kinetic_energy_and_motion": "Bi 37%, Pt 36%, Cu 20%"}, {"frequency_cm-1": 71, "symmetry": "A", "area_percent_of_strongest": 43, "kinetic_energy_and_motion": "Bi 70%"}, {"frequency_cm-1": 76, "symmetry": "B3", "area_percent_of_strongest": "<1", "kinetic_energy_and_motion": "Bi 75%"}, {"frequency_cm-1": 81, "symmetry": "B1", "area_percent_of_strongest": "<1", "kinetic_energy_and_motion": "Cu 44%, Bi 22%, Pt 19%"}, {"frequency_cm-1": 81, "symmetry": "B2", "area_percent_of_strongest": 2, "kinetic_energy_and_motion": "Bi 72%"}, {"frequency_cm-1": 84, "symmetry": "A", "area_percent_of_strongest": 2, "kinetic_energy_and_motion": "Pt 43%, Cu 38%"}, {"frequency_cm-1": 86, "symmetry": "A", "area_percent_of_strongest": 43, "kinetic_energy_and_motion": "Cu 47%, Pt 23%, Bi 18%"}, {"frequency_cm-1": 87, "symmetry": "B3", "area_percent_of_strongest": "<1", "kinetic_energy_and_motion": "Cu 50%, Bi 26%"}, {"frequency_cm-1": 88, "symmetry": "B2", "area_percent_of_strongest": "<1", "kinetic_energy_and_motion": "Pt 60%, Cu 19%"}, {"frequency_cm-1": 103, "symmetry": "B3", "area_percent_of_strongest": "<1", "kinetic_energy_and_motion": "Pt 52%, Cu 21%, Bi 18%"}, {"frequency_cm-1": 105, "symmetry": "B2", "area_percent_of_strongest": "<1", "kinetic_energy_and_motion": "Cu 68%, Pt 15%"}, {"frequency_cm-1": 106, "symmetry": "A", "area_percent_of_strongest": 2, "kinetic_energy_and_motion": "Cu 47%, Pt 37%"}, {"frequency_cm-1": 113, "symmetry": "B1", "area_percent_of_strongest": 3, "kinetic_energy_and_motion": "Cu 49%, Bi 26%, Pt 15%"}, {"frequency_cm-1": 113, "symmetry": "B2", "area_percent_of_strongest": 1, "kinetic_energy_and_motion": "Cu 58%, Pt 26%"}, {"frequency_cm-1": 117, "symmetry": "A", "area_percent_of_strongest": "<1", "kinetic_energy_and_motion": "Cu 42%, Pt 38%"}, {"frequency_cm-1": 119, "symmetry": "B1", "area_percent_of_strongest": "<1", "kinetic_energy_and_motion": "Cu 52%, Pt 44%"}, {"frequency_cm-1": 119, "symmetry": "B3", "area_percent_of_strongest": "<1", "kinetic_energy_and_motion": "Pt 47%, Cu 47%"}, {"frequency_cm-1": 121, "symmetry": "B2", "area_percent_of_strongest": "<1", "kinetic_energy_and_motion": "Pt 41%, Cu 32%, Bi 18%"}, {"frequency_cm-1": 124, "symmetry": "B3", "area_percent_of_strongest": "<1", "kinetic_energy_and_motion": "Cu 61%, Pt 18%"}, {"frequency_cm-1": 140, "symmetry": "A", "area_percent_of_strongest": "<1", "kinetic_energy_and_motion": "Cu 52%, Pt 28%"}, {"frequency_cm-1": 142, "symmetry": "B1", "area_percent_of_strongest": 1, "kinetic_energy_and_motion": "Cu 49%, Pt 29%, Bi 18%"}, {"frequency_cm-1": 143, "symmetry": "B2", "area_percent_of_strongest": "<1", "kinetic_energy_and_motion": "Cu 65%, Pt 22%"}, {"frequency_cm-1": 153, "symmetry": "B3", "area_percent_of_strongest": "<1", "kinetic_energy_and_motion": "Pt 62%, Cu 28%"}, {"frequency_cm-1": 153, "symmetry": "B1", "area_percent_of_strongest": "<1", "kinetic_energy_and_motion": "Pt 60%, Cu 33%"}, {"frequency_cm-1": 225, "symmetry": "B2", "area_percent_of_strongest": 3, "kinetic_energy_and_motion": "S 90%"}, {"frequency_cm-1": 231, "symmetry": "B3", "area_percent_of_strongest": 2, "kinetic_energy_and_motion": "S 89%"}, {"frequency_cm-1": 233, "symmetry": "B1", "area_percent_of_strongest": 6, "kinetic_energy_and_motion": "S 84%"}, {"frequency_cm-1": 235, "symmetry": "A", "area_percent_of_strongest": 13, "kinetic_energy_and_motion": "S 86%"}, {"frequency_cm-1": 252, "symmetry": "B1", "area_percent_of_strongest": 3, "kinetic_energy_and_motion": "S 84%; stretches Cu–S"}, {"frequency_cm-1": 254, "symmetry": "B2", "area_percent_of_strongest": "<1", "kinetic_energy_and_motion": "S 93%"}, {"frequency_cm-1": 256, "symmetry": "A", "area_percent_of_strongest": 38, "kinetic_energy_and_motion": "S 94%"}, {"frequency_cm-1": 259, "symmetry": "B3", "area_percent_of_strongest": 7, "kinetic_energy_and_motion": "S 88%"}, {"frequency_cm-1": 267, "symmetry": "B2", "area_percent_of_strongest": "<1", "kinetic_energy_and_motion": "S 82%; stretches Cu–S"}, {"frequency_cm-1": 271, "symmetry": "A", "area_percent_of_strongest": 4, "kinetic_energy_and_motion": "S 89%"}, {"frequency_cm-1": 277, "symmetry": "A", "area_percent_of_strongest": 6, "kinetic_energy_and_motion": "S 84%; stretches Cu–S"}, {"frequency_cm-1": 280, "symmetry": "B1", "area_percent_of_strongest": 2, "kinetic_energy_and_motion": "S 90%; stretches Cu–S"}, {"frequency_cm-1": 280, "symmetry": "B3", "area_percent_of_strongest": 1, "kinetic_energy_and_motion": "S 82%; stretches Cu–S"}, {"frequency_cm-1": 284, "symmetry": "B2", "area_percent_of_strongest": 3, "kinetic_energy_and_motion": "S 91%; stretches Cu–S"}, {"frequency_cm-1": 288, "symmetry": "B3", "area_percent_of_strongest": "<1", "kinetic_energy_and_motion": "S 95%"}, {"frequency_cm-1": 288, "symmetry": "B1", "area_percent_of_strongest": "<1", "kinetic_energy_and_motion": "S 90%"}, {"frequency_cm-1": 296, "symmetry": "A", "area_percent_of_strongest": 35, "kinetic_energy_and_motion": "S 93%"}, {"frequency_cm-1": 303, "symmetry": "B1", "area_percent_of_strongest": 3, "kinetic_energy_and_motion": "S 91%"}, {"frequency_cm-1": 303, "symmetry": "B2", "area_percent_of_strongest": 5, "kinetic_energy_and_motion": "S 94%"}, {"frequency_cm-1": 303, "symmetry": "B3", "area_percent_of_strongest": "<1", "kinetic_energy_and_motion": "S 92%"}, {"frequency_cm-1": 314, "symmetry": "A", "area_percent_of_strongest": 3, "kinetic_energy_and_motion": "S 94%; stretches Pt–S and Cu–S"}, {"frequency_cm-1": 319, "symmetry": "B2", "area_percent_of_strongest": 1, "kinetic_energy_and_motion": "S 96%; stretches Pt–S"}, {"frequency_cm-1": 320, "symmetry": "B3", "area_percent_of_strongest": "<1", "kinetic_energy_and_motion": "S 94%; stretches Pt–S"}, {"frequency_cm-1": 325, "symmetry": "B1", "area_percent_of_strongest": 4, "kinetic_energy_and_motion": "S 98%; stretches Pt–S"}, {"frequency_cm-1": 326, "symmetry": "B2", "area_percent_of_strongest": 2, "kinetic_energy_and_motion": "S 91%; stretches Pt–S"}, {"frequency_cm-1": 328, "symmetry": "A", "area_percent_of_strongest": 20, "kinetic_energy_and_motion": "S 90%; stretches Pt–S and Cu–S"}, {"frequency_cm-1": 334, "symmetry": "B3", "area_percent_of_strongest": "<1", "kinetic_energy_and_motion": "S 94%; stretches Pt–S"}, {"frequency_cm-1": 335, "symmetry": "B1", "area_percent_of_strongest": "<1", "kinetic_energy_and_motion": "S 94%; stretches Pt–S"}, {"frequency_cm-1": 347, "symmetry": "B2", "area_percent_of_strongest": 1, "kinetic_energy_and_motion": "S 98%; stretches Pt–S and Cu–S"}, {"frequency_cm-1": 352, "symmetry": "B1", "area_percent_of_strongest": "<1", "kinetic_energy_and_motion": "S 92%; stretches Cu–S and Pt–S"}, {"frequency_cm-1": 353, "symmetry": "A", "area_percent_of_strongest": "<1", "kinetic_energy_and_motion": "S 87%; stretches Pt–S"}, {"frequency_cm-1": 353, "symmetry": "B2", "area_percent_of_strongest": "<1", "kinetic_energy_and_motion": "S 87%; stretches Pt–S"}, {"frequency_cm-1": 354, "symmetry": "B3", "area_percent_of_strongest": "<1", "kinetic_energy_and_motion": "S 91%; stretches Cu–S and Pt–S"}, {"frequency_cm-1": 355, "symmetry": "A", "area_percent_of_strongest": 19, "kinetic_energy_and_motion": "S 99%; stretches Pt–S and Cu–S"}, {"frequency_cm-1": 369, "symmetry": "B3", "area_percent_of_strongest": 2, "kinetic_energy_and_motion": "S 99%; stretches Pt–S"}, {"frequency_cm-1": 370, "symmetry": "B1", "area_percent_of_strongest": 2, "kinetic_energy_and_motion": "S 99%; stretches Pt–S"}], "optical_modes_by_where_symmetry_allows_them": {"Raman": "18A", "Raman and infrared": "17B1 + 17B2 + 17B3"}, "mean_electronic_permittivity": 17.23}, "ground_state": {"method": "r²SCAN", "program": "dft", "energy_above_hull_meV_per_atom": 0, "magnetic_order": "none"}, "notes_on_the_results": {"notes": ["Its lines under 50 cm⁻¹ aren't counted among the strongest, in the shares or in the efficiencies. They lie close to the laser's own line, and their areas go nearly as the inverse square of an unsure frequency. As calculated, and in percent of the strongest line above 50 cm⁻¹, those areas are 1 at 31 and 2 at 46 cm⁻¹.", "The line at 66 cm⁻¹ is 86% as strong as the strongest, so a small error could make them change places.", "In the vibration at 58 cm⁻¹, with the largest move of an atom taken as 0.1 Å, the first-order changes of length include 0.00 to +0.02 Å for Pt–S (2.34 to 2.36 Å long, and changing most at 2.36), −0.01 to +0.05 Å for Bi–S (2.68 to 2.88 Å long, and changing most at 2.88) and −0.15 to +0.01 Å for Pt–Bi (3.16 to 3.21 Å long, and changing most at 3.16).", "With a least direct gap of only 0.73 eV in r²SCAN, the Raman strengths are rough, and in our test a gap of 1.2 eV gave ZnO the wrong strongest line. They grow fast as a gap narrows, so any error in the gap shows in them, and a laser of 2.33 eV that is near the real gap, or above it, gives other strengths, by resonance."]}, "run_times": {"this_property": ["r²SCAN DFPT Γ-point phonons, permittivity and Born charges with their ground state (24 atoms, 96 k-points, 288-point k-mesh for the density and further k-points of its own for the field's response): 14 min on 16 vCPUs (AMD EPYC).", "r²SCAN DFPT Raman tensors and χ⁽²⁾ with their ground state (24 atoms, 30 k-points, 480-point k-mesh for the density and further k-points of its own for the field's response): 52 min on 16 vCPUs (Intel Xeon).", "Together these used 18 vCPU-hours."]}}